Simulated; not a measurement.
{"formula": "RbK3Cd2Sn2", "space_group": "Pm", "property": "refractive index and optical absorption", "method": {"name": "r²SCAN by independent particles, moved to HSE06's gap, without excitons, local fields, phonons or spin–orbit coupling", "program": "dft", "known_error": "In our tests on 54 crystals with direct gaps over 1.2 eV, it missed the refractive index measured below the gap by 3% on average, while Abbe numbers were about a quarter too high, and absorption near the edge was often only half the measured."}, "caution": "The crystal's structure or ground state is in some doubt; see the notes after the results.", "values": {"refractive_index_at_long_wavelengths": 3.37, "electronic_permittivity": 11.3, "refractive_index_at_589_nm": 4.15, "refractive_index_at_589_nm_by_polarisation": {"at 37° from c": 2.53, "along b": 4.4, "at 51° from a": 5.1}, "birefringence_at_long_wavelengths": 0.811, "birefringence_at_589_nm": 2.569, "abbe_number": null, "onset_of_direct_absorption_at_1_per_μm_eV": 0.68, "onset_above_band_gap_eV": 0.34, "onset_of_direct_absorption_at_10_per_μm_eV": 1.56, "direct_absorption_at_589_nm_per_μm": 49, "efficiency_of_an_ideal_solar_cell_0.5_μm_thick_by_direct_absorption_percent": 5.8}, "structure": {"cell": {"a": 6.933, "b": 6.522, "c": 7.103, "beta": 104.15}, "sites": [["Rb", "1a", 0, 0, 0], ["K", "1a", 0.3454, 0, 0.6598], ["K", "1b", 0.0666, 0.5, 0.368], ["K", "1b", 0.7186, 0.5, 0.7049], ["Cd", "2c", 0.5357, 0.2501, 0.1828], ["Sn", "1a", 0.7879, 0, 0.451], ["Sn", "1b", 0.2774, 0.5, 0.9199]], "relaxed_in": "r²SCAN", "starting_structure": "a calculated one from the Open Quantum Materials Database"}, "ground_state": {"method": "r²SCAN", "program": "dft", "energy_above_hull_meV_per_atom": 3, "magnetic_order": "none"}, "notes_on_the_results": {"notes": ["Every transition is moved up by 0.14 eV, which makes the least direct gap 0.67 eV, as in HSE06. The band gap in HSE06 is 0.34 eV, and without phonons nothing is absorbed between the two.", "The transition across r²SCAN's least direct gap, at Γ, is weak: its Kane energy 2|p|²/m is 0.23 eV, as a mean over polarisations. The first transition at that point whose mean Kane energy is 1 eV or more lies 0.72 eV higher.", "Some polarisation reaches 1 per μm at 0.67 eV, and at 0.96 eV all of them do, a spread of 0.29 eV. The first polarisation lies at 33° from c and the last along b, 90° apart.", "Up to 8 eV, the mean ε₂, smoothed by 0.1 eV, has peaks of 20 at 2.2 eV and 6.0 at 4.7 eV.", "Light of 589 nm lies above the direct gap, so the index there is the real part of a complex one, which we haven't tested and which can change fast with the wavelength. The mean index doesn't rise from 656 nm to 486, where it is 4.74 and 2.50, so it has no Abbe number.", "Sunlight (AM1.5G) offers 68.0 mA/cm² above the band gap of 0.34 eV, of which a film 500 nm thick on a mirror, with no reflection at its front, absorbs 59.1 by direct transitions. With only the radiative loss of a perfect absorber with that gap, a film's efficiency would be 5.8%.", "The onsets share the error of HSE06's gap. In our tests on 27 semiconductors to which it gave under 1 eV, HSE06 missed the measured gap by 0.2 eV on average.", "The remaining notes are on the crystal's structure and ground state.", "In r²SCAN, a gap as narrow as this crystal's is often half the real one, or less."]}, "run_times": {"this_property": ["HSE06 single point with band energies, 3 runs (8 atoms, 48 k-points): from 34 s (bands at 11 k-points) to 54 s (bands at 10 k-points) on 16 vCPUs, summing to 2.1 min.", "r²SCAN single point with independent-particle optics (8 atoms, 120 k-points, 60-point k-mesh for the optics, 105 bands, k·p interpolation between the k-points): 2.3 min on 4 vCPUs (Intel Xeon).", "r²SCAN single point with independent-particle optics (8 atoms, 120 k-points, 1 k-point for the optics, 15 empty bands): 70 s on 4 vCPUs (Intel Xeon).", "Together these used 47 vCPU-minutes."]}}